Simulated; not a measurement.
{"series": "the step X–H → bare X + H in a nearby bond (X is the site's own atom), at the dangling bonds in a stack of GeO₂ on Ge(001)", "what_changes": "the site", "about": "These values are gathered from the members' own records, and the series may have further members that aren't given here. A pair of members is compared in the methods that have both. The methods disagree on it if two put it in opposite orders, each by more than any stated margin, and it's otherwise too close to tell if one is within that margin. Signs are counted likewise. A percentage is null where the mean size is within the margin. Agreement between methods doesn't show that they're right.", "quantities": [{"quantity": "the barrier from the start, in eV", "methods_and_checks": ["Plane-wave PAW DFT, with waves that fade out about a cutoff of 510 eV and end at 561, the one k-point (¼, ¼, ¼) and 0.01 eV of Gaussian smearing. A learned potential proposed each route, and r²SCAN and HSE06 each relaxed its ends and its elastic band, unless a member's note says otherwise. The other hybrids are single points on HSE06's path, and the other functionals on r²SCAN's. Each member has its own lowest route, so the partner atoms can differ, as well as what the series changes. A route has a start and an end. Each is this route's own local minimum, with the reactants or the products side by side, and their lowest form can lie well under it. Against 10 measured activation energies of H₂'s reaction with dangling bonds and of the H's loss, with zero-point terms, HSE06 was 0.35 eV off on average (16% of their size). That missed our marks, but beat predicting no change between like cases. The others' mean misses were: HISS 0.36 eV (17%), r²SCAN 0.39 eV (18%). At the Si and Ge of a channel, its barriers counted from H₂ in the gas were on average 0.33 eV too low (21%), and its energies to free an H atom 0.48 eV too high (18%). Some of the measured barriers count from H₂ dissolved in the oxide, which could move that first error by 0.1 eV (6%) either way. Those are all in Si, SiGe, SiC or SiO₂, and no other material's, passivant's or step's energy was checked."], "members": [{"member": "a dangling bond on Ge, backed by three Ge, at H101, 1.5 Å into the Ge from interface 2, Ge(001) under GeO₂", "HSE06": 2.03, "HISS": 2.3, "r²SCAN": 1.95, "RPBE": 1.69}, {"member": "a dangling bond on Ge, backed by three Ge, at H102, 1.5 Å into the Ge from interface 2, Ge(001) under GeO₂", "note": "In HSE06 and r²SCAN an atom over 5 Å away moves by over 0.4 Å between the ends, so the energies may include a change in the stack itself. In HSE06 the path passes a well of at least 0.33 eV, so it is more than one step, and only one of its tops was climbed. In r²SCAN the path passes a well of at least 0.26 eV, so it is more than one step, and only one of its tops was climbed. In r²SCAN another route's end, with the products placed otherwise, lies 0.15 eV under this one's, so the barrier from there is that much higher.", "HSE06": 1.77, "HISS": 2.04, "r²SCAN": 1.63, "RPBE": 1.34}, {"member": "a dangling bond on Ge, backed by three Ge, at H98, 0.9 Å into the Ge from interface 1, Ge(001) under GeO₂", "HSE06": 2.04, "HISS": 2.33, "r²SCAN": 1.93, "RPBE": 1.65}, {"member": "a dangling bond on Ge, backed by two Ge and one O, at H99, 0.9 Å into the Ge from interface 1, Ge(001) under GeO₂", "note": "In r²SCAN the path passes a well of at least 0.25 eV, so it is more than one step, and only one of its tops was climbed.", "HSE06": 1.98, "HISS": 2.26, "r²SCAN": 1.91, "RPBE": 1.61}], "agreement": {"margin": 0.05, "all methods": {"on_each_member's_sign": {"agree": 4, "disagree": 0}, "on_each_pair's_order": {"agree": 3, "disagree": 0, "too_close_to_tell": 3}}, "HISS against HSE06": {"on_each_member's_sign": {"agree": 4, "disagree": 0}, "on_each_pair's_order": {"agree": 4, "disagree": 0, "too_close_to_tell": 2}, "mean_difference": 0.277, "mean_absolute_difference_as_percent_of_the_mean_size": 14.2, "mean_absolute_difference_in_changes_between_members_as_percent_of_their_mean_size": 8.1}, "r²SCAN against HSE06": {"on_each_member's_sign": {"agree": 4, "disagree": 0}, "on_each_pair's_order": {"agree": 3, "disagree": 0, "too_close_to_tell": 3}, "mean_difference": -0.1, "mean_absolute_difference_as_percent_of_the_mean_size": 5.1, "mean_absolute_difference_in_changes_between_members_as_percent_of_their_mean_size": 27.9}, "RPBE against HSE06": {"on_each_member's_sign": {"agree": 4, "disagree": 0}, "on_each_pair's_order": {"agree": 3, "disagree": 0, "too_close_to_tell": 3}, "mean_difference": -0.382, "mean_absolute_difference_as_percent_of_the_mean_size": 19.6, "mean_absolute_difference_in_changes_between_members_as_percent_of_their_mean_size": 33.7}}}, {"quantity": "the reverse barrier, in eV", "methods_and_checks": ["Plane-wave PAW DFT, with waves that fade out about a cutoff of 510 eV and end at 561, the one k-point (¼, ¼, ¼) and 0.01 eV of Gaussian smearing. A learned potential proposed each route, and r²SCAN and HSE06 each relaxed its ends and its elastic band, unless a member's note says otherwise. The other hybrids are single points on HSE06's path, and the other functionals on r²SCAN's. Each member has its own lowest route, so the partner atoms can differ, as well as what the series changes. A route has a start and an end. Each is this route's own local minimum, with the reactants or the products side by side, and their lowest form can lie well under it. Against 10 measured activation energies of H₂'s reaction with dangling bonds and of the H's loss, with zero-point terms, HSE06 was 0.35 eV off on average (16% of their size). That missed our marks, but beat predicting no change between like cases. The others' mean misses were: HISS 0.36 eV (17%), r²SCAN 0.39 eV (18%). At the Si and Ge of a channel, its barriers counted from H₂ in the gas were on average 0.33 eV too low (21%), and its energies to free an H atom 0.48 eV too high (18%). Some of the measured barriers count from H₂ dissolved in the oxide, which could move that first error by 0.1 eV (6%) either way. Those are all in Si, SiGe, SiC or SiO₂, and no other material's, passivant's or step's energy was checked."], "members": [{"member": "a dangling bond on Ge, backed by three Ge, at H101, 1.5 Å into the Ge from interface 2, Ge(001) under GeO₂", "HSE06": 0.64, "HISS": 0.74, "r²SCAN": 0.64, "RPBE": 0.5}, {"member": "a dangling bond on Ge, backed by three Ge, at H102, 1.5 Å into the Ge from interface 2, Ge(001) under GeO₂", "note": "In HSE06 and r²SCAN an atom over 5 Å away moves by over 0.4 Å between the ends, so the energies may include a change in the stack itself. In HSE06 the path passes a well of at least 0.33 eV, so it is more than one step, and only one of its tops was climbed. In r²SCAN the path passes a well of at least 0.26 eV, so it is more than one step, and only one of its tops was climbed. In r²SCAN another route's end, with the products placed otherwise, lies 0.15 eV under this one's, so the barrier from there is that much higher.", "HSE06": 0.5, "HISS": 0.57, "r²SCAN": 0.49, "RPBE": 0.43}, {"member": "a dangling bond on Ge, backed by three Ge, at H98, 0.9 Å into the Ge from interface 1, Ge(001) under GeO₂", "HSE06": 0.75, "HISS": 0.84, "r²SCAN": 0.75, "RPBE": 0.64}, {"member": "a dangling bond on Ge, backed by two Ge and one O, at H99, 0.9 Å into the Ge from interface 1, Ge(001) under GeO₂", "note": "In r²SCAN the path passes a well of at least 0.25 eV, so it is more than one step, and only one of its tops was climbed.", "HSE06": 0.65, "HISS": 0.71, "r²SCAN": 0.65, "RPBE": 0.58}], "agreement": {"margin": 0.05, "all methods": {"on_each_member's_sign": {"agree": 4, "disagree": 0}, "on_each_pair's_order": {"agree": 5, "disagree": 0, "too_close_to_tell": 1}}, "HISS against HSE06": {"on_each_member's_sign": {"agree": 4, "disagree": 0}, "on_each_pair's_order": {"agree": 5, "disagree": 0, "too_close_to_tell": 1}, "mean_difference": 0.08, "mean_absolute_difference_as_percent_of_the_mean_size": 12.6, "mean_absolute_difference_in_changes_between_members_as_percent_of_their_mean_size": 18.4}, "r²SCAN against HSE06": {"on_each_member's_sign": {"agree": 4, "disagree": 0}, "on_each_pair's_order": {"agree": 5, "disagree": 0, "too_close_to_tell": 1}, "mean_difference": -0.0025, "mean_absolute_difference_as_percent_of_the_mean_size": 0.4, "mean_absolute_difference_in_changes_between_members_as_percent_of_their_mean_size": 3.9}, "RPBE against HSE06": {"on_each_member's_sign": {"agree": 4, "disagree": 0}, "on_each_pair's_order": {"agree": 5, "disagree": 0, "too_close_to_tell": 1}, "mean_difference": -0.0975, "mean_absolute_difference_as_percent_of_the_mean_size": 15.4, "mean_absolute_difference_in_changes_between_members_as_percent_of_their_mean_size": 32.9}}}, {"quantity": "the reaction energy, in eV", "methods_and_checks": ["Plane-wave PAW DFT, with waves that fade out about a cutoff of 510 eV and end at 561, the one k-point (¼, ¼, ¼) and 0.01 eV of Gaussian smearing. A learned potential proposed each route, and r²SCAN and HSE06 each relaxed its ends and its elastic band, unless a member's note says otherwise. The other hybrids are single points on HSE06's path, and the other functionals on r²SCAN's. Each member has its own lowest route, so the partner atoms can differ, as well as what the series changes. A route has a start and an end. Each is this route's own local minimum, with the reactants or the products side by side, and their lowest form can lie well under it. Against 10 measured activation energies of H₂'s reaction with dangling bonds and of the H's loss, with zero-point terms, HSE06 was 0.35 eV off on average (16% of their size). That missed our marks, but beat predicting no change between like cases. The others' mean misses were: HISS 0.36 eV (17%), r²SCAN 0.39 eV (18%). At the Si and Ge of a channel, its barriers counted from H₂ in the gas were on average 0.33 eV too low (21%), and its energies to free an H atom 0.48 eV too high (18%). Some of the measured barriers count from H₂ dissolved in the oxide, which could move that first error by 0.1 eV (6%) either way. Those are all in Si, SiGe, SiC or SiO₂, and no other material's, passivant's or step's energy was checked."], "members": [{"member": "a dangling bond on Ge, backed by three Ge, at H101, 1.5 Å into the Ge from interface 2, Ge(001) under GeO₂", "HSE06": 1.39, "HISS": 1.57, "r²SCAN": 1.31, "RPBE": 1.18}, {"member": "a dangling bond on Ge, backed by three Ge, at H102, 1.5 Å into the Ge from interface 2, Ge(001) under GeO₂", "note": "In HSE06 and r²SCAN an atom over 5 Å away moves by over 0.4 Å between the ends, so the energies may include a change in the stack itself. In HSE06 the path passes a well of at least 0.33 eV, so it is more than one step, and only one of its tops was climbed. In r²SCAN the path passes a well of at least 0.26 eV, so it is more than one step, and only one of its tops was climbed. In r²SCAN another route's end, with the products placed otherwise, lies 0.15 eV under this one's, so the barrier from there is that much higher.", "HSE06": 1.27, "HISS": 1.47, "r²SCAN": 1.15, "RPBE": 0.92}, {"member": "a dangling bond on Ge, backed by three Ge, at H98, 0.9 Å into the Ge from interface 1, Ge(001) under GeO₂", "HSE06": 1.28, "HISS": 1.49, "r²SCAN": 1.18, "RPBE": 1.01}, {"member": "a dangling bond on Ge, backed by two Ge and one O, at H99, 0.9 Å into the Ge from interface 1, Ge(001) under GeO₂", "note": "In r²SCAN the path passes a well of at least 0.25 eV, so it is more than one step, and only one of its tops was climbed.", "HSE06": 1.33, "HISS": 1.55, "r²SCAN": 1.25, "RPBE": 1.03}], "agreement": {"margin": 0.05, "all methods": {"on_each_member's_sign": {"agree": 4, "disagree": 0}, "on_each_pair's_order": {"agree": 3, "disagree": 0, "too_close_to_tell": 3}}, "HISS against HSE06": {"on_each_member's_sign": {"agree": 4, "disagree": 0}, "on_each_pair's_order": {"agree": 3, "disagree": 0, "too_close_to_tell": 3}, "mean_difference": 0.203, "mean_absolute_difference_as_percent_of_the_mean_size": 15.4, "mean_absolute_difference_in_changes_between_members_as_percent_of_their_mean_size": 31.7}, "r²SCAN against HSE06": {"on_each_member's_sign": {"agree": 4, "disagree": 0}, "on_each_pair's_order": {"agree": 4, "disagree": 0, "too_close_to_tell": 2}, "mean_difference": -0.095, "mean_absolute_difference_as_percent_of_the_mean_size": 7.2, "mean_absolute_difference_in_changes_between_members_as_percent_of_their_mean_size": 34.1}, "RPBE against HSE06": {"on_each_member's_sign": {"agree": 4, "disagree": 0}, "on_each_pair's_order": {"agree": 4, "disagree": 0, "too_close_to_tell": 2}, "mean_difference": -0.282, "mean_absolute_difference_as_percent_of_the_mean_size": 21.4, "mean_absolute_difference_in_changes_between_members_as_percent_of_their_mean_size": 109.8}}}, {"quantity": "the top's height over the separated reactants, with the site neutral, any molecule in the gas and any carrier at the band edge of Ge, in eV", "methods_and_checks": ["Plane-wave PAW DFT, with waves that fade out about a cutoff of 510 eV and end at 561, the one k-point (¼, ¼, ¼) and 0.01 eV of Gaussian smearing. A learned potential proposed each route, and r²SCAN and HSE06 each relaxed its ends and its elastic band, unless a member's note says otherwise. The other hybrids are single points on HSE06's path, and the other functionals on r²SCAN's. Each member has its own lowest route, so the partner atoms can differ, as well as what the series changes. A route has a start and an end. Each is this route's own local minimum, with the reactants or the products side by side, and their lowest form can lie well under it. Against 10 measured activation energies of H₂'s reaction with dangling bonds and of the H's loss, with zero-point terms, HSE06 was 0.35 eV off on average (16% of their size). That missed our marks, but beat predicting no change between like cases. The others' mean misses were: HISS 0.36 eV (17%), r²SCAN 0.39 eV (18%). At the Si and Ge of a channel, its barriers counted from H₂ in the gas were on average 0.33 eV too low (21%), and its energies to free an H atom 0.48 eV too high (18%). Some of the measured barriers count from H₂ dissolved in the oxide, which could move that first error by 0.1 eV (6%) either way. Those are all in Si, SiGe, SiC or SiO₂, and no other material's, passivant's or step's energy was checked."], "members": [{"member": "a dangling bond on Ge, backed by three Ge, at H101, 1.5 Å into the Ge from interface 2, Ge(001) under GeO₂", "HSE06": 2.03, "HISS": 2.3, "r²SCAN": 1.95, "RPBE": 1.68}, {"member": "a dangling bond on Ge, backed by three Ge, at H102, 1.5 Å into the Ge from interface 2, Ge(001) under GeO₂", "note": "In HSE06 and r²SCAN an atom over 5 Å away moves by over 0.4 Å between the ends, so the energies may include a change in the stack itself. In HSE06 the path passes a well of at least 0.33 eV, so it is more than one step, and only one of its tops was climbed. In r²SCAN the path passes a well of at least 0.26 eV, so it is more than one step, and only one of its tops was climbed. In r²SCAN another route's end, with the products placed otherwise, lies 0.15 eV under this one's, so the barrier from there is that much higher.", "HSE06": 1.77, "HISS": 2.04, "r²SCAN": 1.63, "RPBE": 1.34}, {"member": "a dangling bond on Ge, backed by three Ge, at H98, 0.9 Å into the Ge from interface 1, Ge(001) under GeO₂", "HSE06": 2.04, "HISS": 2.33, "r²SCAN": 1.93, "RPBE": 1.65}, {"member": "a dangling bond on Ge, backed by two Ge and one O, at H99, 0.9 Å into the Ge from interface 1, Ge(001) under GeO₂", "note": "In r²SCAN the path passes a well of at least 0.25 eV, so it is more than one step, and only one of its tops was climbed.", "HSE06": 1.98, "HISS": 2.26, "r²SCAN": 1.91, "RPBE": 1.61}], "agreement": {"margin": 0.05, "all methods": {"on_each_member's_sign": {"agree": 4, "disagree": 0}, "on_each_pair's_order": {"agree": 3, "disagree": 0, "too_close_to_tell": 3}}, "HISS against HSE06": {"on_each_member's_sign": {"agree": 4, "disagree": 0}, "on_each_pair's_order": {"agree": 4, "disagree": 0, "too_close_to_tell": 2}, "mean_difference": 0.277, "mean_absolute_difference_as_percent_of_the_mean_size": 14.2, "mean_absolute_difference_in_changes_between_members_as_percent_of_their_mean_size": 8.1}, "r²SCAN against HSE06": {"on_each_member's_sign": {"agree": 4, "disagree": 0}, "on_each_pair's_order": {"agree": 3, "disagree": 0, "too_close_to_tell": 3}, "mean_difference": -0.1, "mean_absolute_difference_as_percent_of_the_mean_size": 5.1, "mean_absolute_difference_in_changes_between_members_as_percent_of_their_mean_size": 27.9}, "RPBE against HSE06": {"on_each_member's_sign": {"agree": 4, "disagree": 0}, "on_each_pair's_order": {"agree": 3, "disagree": 0, "too_close_to_tell": 3}, "mean_difference": -0.385, "mean_absolute_difference_as_percent_of_the_mean_size": 19.7, "mean_absolute_difference_in_changes_between_members_as_percent_of_their_mean_size": 30.2}}}]}